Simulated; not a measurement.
{"material": "amorphous Sn₃₈Zn₃₄Ga₂₈ oxide", "nominal_atomic_percent": {"Ga": 11.11, "O": 60.32, "Sn": 15.08, "Zn": 13.49}, "how_its_cells_were_made": "The learned potential PET-MAD-S 1.6 cooled 6 melts of about 100 atoms (starting temperature 3300 to 3800 K) at 72 to 83 K/ps, with its pressure corrected to DFT's, to 45% of their starting temperature, and then to 300 K in a few ps. VASP, in r²SCAN+rVV10 without spin, then relaxed each glass's atoms and volume at 0 K. Springs kept the hot anions from pairing. So fast a quench leaves more disorder than a real glass has, and the composition may really crystallise or unmix.", "cell": "Number 6 of 6. One cell's values scatter about the glass's.", "atoms_in_the_cell": {"Ga": 10, "O": 59, "Sn": 15, "Zn": 14}, "structure": {"method": "A learned potential's quench, last relaxed in r²SCAN+rVV10 by our DFT code.", "cubic_cell_side_angstrom": 10.612, "positions_angstrom": {"Ga": [[2.77, 9.04, 2.55], [5.19, 6.48, 5.66], [3.51, 5.54, 1.48], [8.07, 2.14, 1.93], [8.0, 9.69, 8.13], [10.43, 9.23, 9.7], [0.97, 3.13, 8.75], [2.39, 5.72, 4.13], [3.64, 3.42, 9.88], [2.33, 8.24, 6.11]], "O": [[1.7, 1.59, 2.24], [3.2, 5.18, 10.32], [7.37, 5.01, 8.51], [4.55, 5.54, 7.24], [9.72, 3.13, 8.89], [2.89, 3.21, 8.14], [4.14, 1.89, 0.29], [1.74, 2.68, 10.42], [9.47, 4.53, 5.81], [6.13, 7.8, 4.76], [5.62, 9.76, 9.91], [2.01, 7.63, 4.33], [3.77, 10.21, 3.61], [4.8, 10.42, 6.62], [2.08, 1.9, 5.41], [7.37, 2.72, 6.66], [4.68, 2.51, 3.47], [0.96, 9.31, 2.47], [8.63, 8.59, 3.19], [3.38, 9.81, 0.96], [6.1, 8.73, 1.85], [6.34, 4.87, 5.49], [1.14, 1.45, 7.9], [3.41, 0.22, 8.76], [5.17, 4.84, 1.77], [1.42, 7.26, 7.3], [4.11, 8.0, 6.42], [0.96, 4.96, 8.24], [3.47, 7.37, 1.8], [5.99, 6.76, 10.33], [6.79, 0.89, 1.26], [9.06, 0.8, 2.94], [7.46, 2.99, 3.5], [0.73, 7.75, 10.18], [9.82, 1.83, 6.04], [7.39, 3.43, 0.61], [8.64, 6.08, 0.06], [9.72, 2.48, 1.08], [9.22, 7.17, 7.98], [4.83, 2.39, 6.6], [2.08, 10.03, 6.39], [8.51, 9.0, 9.96], [10.23, 9.79, 4.97], [10.42, 3.72, 3.5], [0.6, 0.03, 0.02], [0.25, 4.77, 0.48], [5.43, 3.39, 9.26], [7.91, 10.33, 6.29], [3.63, 7.93, 9.34], [6.41, 0.33, 4.36], [6.68, 8.34, 7.91], [7.16, 0.8, 8.46], [4.21, 5.63, 4.27], [7.5, 5.62, 3.13], [2.24, 4.73, 2.55], [9.86, 6.95, 5.17], [9.89, 9.99, 8.06], [1.57, 4.98, 5.58], [10.46, 6.5, 2.67]], "Sn": [[6.33, 1.03, 6.37], [8.3, 10.18, 4.3], [4.72, 9.1, 8.16], [10.6, 8.18, 3.76], [0.87, 3.36, 1.74], [9.29, 5.38, 3.93], [2.53, 0.7, 10.59], [9.05, 4.12, 10.45], [5.78, 4.22, 3.59], [5.95, 4.09, 7.39], [10.42, 6.04, 6.92], [3.09, 1.37, 7.11], [0.28, 0.24, 6.53], [7.62, 6.91, 9.13], [4.74, 8.26, 0.43]], "Zn": [[6.93, 7.46, 3.02], [2.08, 6.7, 9.23], [5.41, 0.88, 2.67], [7.29, 9.71, 0.67], [5.89, 1.37, 10.07], [8.5, 2.91, 5.08], [0.63, 3.22, 5.28], [0.07, 0.4, 1.92], [2.99, 1.56, 3.74], [10.4, 6.66, 0.76], [8.71, 1.97, 7.88], [6.09, 4.79, 0.03], [2.75, 4.94, 7.15], [4.98, 9.31, 4.81]]}}, "density": {"method": "The volume that VASP's r²SCAN+rVV10 gave after the learned potential's quench.", "known_error": "It was 4% from the measured density (root mean square) in 45 oxide glasses and dense films.", "g_per_cm3": 6.03}, "thermal_conductivity": {"method": "Calculated by the harmonic theory of Allen and Feldman, in r²SCAN+rVV10 without spin, by our plane-wave PAW DFT code. That relaxed the cell's atoms again at its volume, to 0.003 eV/Å, and found its force constants by perturbation theory, at 500 eV and Γ. They were interpolated to 4×4×4 wavevectors, with the long-ranged forces of the Born charges. A mode's diffusivity sums its couplings to the others by the heat flux, and we gave that sum's delta function a Gaussian's standard deviation of 1 meV, which is four spacings of the lower half of the modes. The modes have Bose–Einstein statistics, and the structure is frozen at every temperature. Anharmonicity, the long free paths of sound waves, any electrons' heat and a film's interfaces are left out.", "known_error": "It usually reads low, and it failed its check on films. For about 55 bulk oxide glasses at room temperature, it gave a median 0.8 of the measured value, and 0.65 to 1.1 for eight in ten. About a quarter of those were measured as diffusivities, which we multiplied by our own heat capacities. For 19 oxide and nitride films the median was 0.8 too, but that range was 0.5 to 1.6, and it predicted the changes between one laboratory's films no better than assuming none. In–Zn and In–Ga–Zn oxides read 0.45 to 0.75, and no oxide of Hf or Zr could be checked. Other temperatures are nearly unchecked, and the cold values can be much lower still, as Si₃N₄'s was at 100 K.", "at_300_k_w_per_m_k": 0.81, "along_x_y_and_z_at_300_k_w_per_m_k": [0.831, 0.853, 0.747], "by_temperature_w_per_m_k": {"100 K": 0.455, "150 K": 0.598, "200 K": 0.695, "250 K": 0.763, "300 K": 0.81, "400 K": 0.868, "500 K": 0.9, "600 K": 0.919}}, "dielectric_response": {"method": "Perturbation theory in r²SCAN+rVV10 by our DFT code, on a shifted 2×2×2 mesh, with the ions' part from the harmonic modes at Γ. One soft mode can dominate that part in a cell.", "known_error": "These weren't themselves checked against measurements. In 356 oxide cells both constants were a median 2% above those of a method in VASP, whose static constant erred by about 25% against measured oxides. That one was 1.6 to 1.8 times too high for five of nine films with much La or Zr, and only 0.4 to 0.6 of the four highest measured constants, those of Nb₂O₅, SrTa₂O₆, LaLuO₃ and a bismuth borate.", "electronic_dielectric_constant": 4.1, "static_dielectric_constant": 13.5, "mean_born_charges_e": {"Ga": 3.0, "O": -2.05, "Sn": 3.99, "Zn": 2.21}}, "run_times": ["r²SCAN+rVV10 relaxation, perturbation theory with a field and Allen–Feldman sums in our DFT code (98 atoms): 649 s on 16 vCPUs (AMD EPYC)."]}